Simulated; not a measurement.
{"formula": "MgNi2O4", "space_group": "Cm", "property": "magnetocrystalline anisotropy and orbital moments", "method": {"name": "r²SCAN with spin–orbit coupling, by second variation with a local stand-in for r²SCAN's exchange–correlation kernel in the spins' response", "program": "dft", "known_error": "On insulators with first-row d³ or high-spin d⁵ ions in our tests, it missed the measured anisotropy by up to 0.35 meV per magnetic atom."}, "notes": ["The finest k-mesh has 2,688 points, with 85 empty bands and a smearing of 0.1 eV.", "The remaining notes are on the crystal's structure and ground state.", "In our tests on oxides of divalent Mn or Ni, the gap in r²SCAN with a U was mostly too narrow, by up to 1.8 eV.", "r²SCAN+U can choose the wrong magnetic order, or give one to a crystal that really has none.", "With a U, an order of the d orbitals can distort a crystal far more than it really does."], "caution": "Some of these results are doubtful; see the notes after them.", "values": {"anisotropy_constant_MJ_per_m3": null}, "structure": {"cell": {"a": 10.057, "b": 5.781, "c": 5.823, "beta": 125.26}, "sites": [["Mg", "2a", 0, 0, 0], ["Mg", "2a", 0.3778, 0, 0.1528], ["Ni", "2a", 0.0017, 0, 0.4996], ["Ni", "2a", 0.6225, 0, 0.8559], ["Ni", "4b", 0.2493, 0.249, 0.5002], ["O", "2a", 0.2309, 0, 0.7374], ["O", "2a", 0.2434, 0, 0.2898], ["O", "2a", 0.7547, 0, 0.7121], ["O", "2a", 0.7732, 0, 0.2621], ["O", "4b", 0.0182, 0.226, 0.2845], ["O", "4b", 0.4826, 0.2719, 0.7119]], "relaxed_in": "r²SCAN+U (U = 2.4 eV on Ni)", "starting_structure": "a calculated one from the Alexandria database"}, "ground_state": {"method": "r²SCAN+U", "program": "dft", "energy_above_hull_meV_per_atom": 54, "magnetic_order": "ferrimagnetic"}, "notes_on_the_results": {"notes": ["None of the figures below is given as a value, since r²SCAN loses the gap that the crystal has in its ground state.", "Spin–orbit coupling is added to the collinear state by second variation. In r²SCAN the spin moments within atomic spheres are Ni2 1.60, Ni3 −0.85, Ni1 −0.11, O1 −0.19, O2 0.04, O6 0.10, O3 0.13 μB. This calculation leaves out the U, so its moments and gap differ from the ground state's.", "The easiest direction comes out as [1 0 0.73]. Spins along b cost 0.077 meV per magnetic atom more, and along [0.12 0 1], the hardest, 0.104. The barrier between the first two is K = 0.269 MJ/m³, to within about 0.006 from the k-points and their smearing.", "Orbital moments within atomic spheres, in second variation, with the spins along [1 0 0.73] and then along b, and positive where parallel to the atom's spin: Ni2 0.089 and 0.092; Ni3 0.047 and 0.038; Ni1 0.006 and 0.007; O1 −0.002 and −0.001 μB.", "In the calculated order, spins are parallel out to 2.90 Å, and opposed in all of the Ni2–Ni3 pairs at 3.33 Å and in all at 3.39 Å. An element's sites are numbered as they come in the structure. The real crystal's pattern can be another.", "The remaining notes are on the crystal's structure and ground state.", "The crystal's relaxation began in space group R3m with 14 atoms in the primitive cell, and didn't keep that symmetry.", "Another structure of this formula, one from our own calculations in space group Imma, lies 50 meV per atom below the crystal."]}, "run_times": {"this_property": ["r²SCAN single point with force-theorem magnetic anisotropy, 3 runs (14 atoms, spin-polarised): from 53 s (5×5×5 k-mesh) to 6.0 min (336 k-points, 2,688-point k-mesh for the non-self-consistent bands) on 16 vCPUs (AMD EPYC), summing to 8.3 min.", "pymatgen, Ewald sums of magnetic dipoles: 1 s on 4 vCPUs (AMD EPYC).", "Together these used 2.2 vCPU-hours."]}}